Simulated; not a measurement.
{"series": "HfCpCl3* → HfCl3* + (Cp)* (Cp is cyclopentadienyl, C5H5), on the clean faces of conductors", "what_changes": "the face", "about": "These values are gathered from the members' own records, and the series may have further members that aren't given here. A pair of members is compared in the methods that have both. The methods disagree on it if two put it in opposite orders, each by more than any stated margin, and it's otherwise too close to tell if one is within that margin. Signs are counted likewise. A percentage is null where the mean size is within the margin. Agreement between methods doesn't show that they're right.", "quantities": [{"quantity": "the reaction's energy, in eV", "methods_and_checks": ["Plane-wave PAW DFT. rev-vdW-DF2 made the structures and vibrations, from starts that learned potentials proposed, and r²SCAN+rVV10, optB88-vdW and RPBE are single points on those structures. optB88-vdW is close kin to rev-vdW-DF2, so their agreement shows little, and RPBE has no dispersion, so it binds large fragments too weakly. A star marks what is adsorbed. Each fragment is alone in its cell on a clean face, where a film that grows is crowded and rough. Energies are electronic, with no zero-point energy unless they say so. Against 9 binding energies of H, O and small molecules on Ru, Rh and Ir, derived from measurements, the mean absolute error was 0.33 eV (29% of the mean size) in rev-vdW-DF2, 0.49 (43%) in r²SCAN+rVV10, 0.33 (29%) in optB88-vdW and 0.29 (25%) in RPBE. In rev-vdW-DF2, all of them were too strong. RPBE's error is mostly that of NH₃ and two alkanes, which it binds too weakly or not at all. In rev-vdW-DF2, 7 differences between them of over 0.2 eV (0.61 on average) were 25% off, and 100% had the right sign. So rev-vdW-DF2 missed our pass mark (0.2 eV and 25%, with differences under 50% off and 85% right in sign). Trends between faces are barely tested. No measured case had a halogen, a precursor or a large ligand, or was on Mo or a compound. In all 26 whole reactions that were checked against tabulated enthalpies (of metal halides, carbonyls and RuO₄), all four methods put the way from the gaseous precursor to the film too far uphill, by a mean 1.6 to 1.9 eV a molecule (47% to 57% of the mean size). Their spread doesn't show this error, and how it's shared among the steps is unknown."], "members": [{"member": "HfN(100)", "rev-vdW-DF2": 0.46, "r²SCAN+rVV10": 0.33, "optB88-vdW": 0.39, "RPBE": 0.44}, {"member": "HfSi(210)", "rev-vdW-DF2": -0.05, "r²SCAN+rVV10": -0.01, "optB88-vdW": -0.06, "RPBE": -0.31}], "agreement": {"margin": 0.05, "all methods but RPBE": {"on_each_member's_sign": {"agree": 1, "disagree": 0, "too_close_to_tell": 1}, "on_each_pair's_order": {"agree": 1, "disagree": 0}}, "all methods": {"on_each_member's_sign": {"agree": 1, "disagree": 0, "too_close_to_tell": 1}, "on_each_pair's_order": {"agree": 1, "disagree": 0}}, "r²SCAN+rVV10 against rev-vdW-DF2": {"on_each_member's_sign": {"agree": 1, "disagree": 0, "too_close_to_tell": 1}, "on_each_pair's_order": {"agree": 1, "disagree": 0}, "mean_difference": -0.045, "mean_absolute_difference_as_percent_of_the_mean_size": 33.3, "mean_absolute_difference_in_changes_between_members_as_percent_of_their_mean_size": 33.3}, "optB88-vdW against rev-vdW-DF2": {"on_each_member's_sign": {"agree": 1, "disagree": 0, "too_close_to_tell": 1}, "on_each_pair's_order": {"agree": 1, "disagree": 0}, "mean_difference": -0.04, "mean_absolute_difference_as_percent_of_the_mean_size": 15.7, "mean_absolute_difference_in_changes_between_members_as_percent_of_their_mean_size": 11.8}, "RPBE against rev-vdW-DF2": {"on_each_member's_sign": {"agree": 1, "disagree": 0, "too_close_to_tell": 1}, "on_each_pair's_order": {"agree": 1, "disagree": 0}, "mean_difference": -0.14, "mean_absolute_difference_as_percent_of_the_mean_size": 54.9, "mean_absolute_difference_in_changes_between_members_as_percent_of_their_mean_size": 47.1}}}, {"quantity": "the barrier, as the rise from the reactants to the highest of them, the top and the products, in eV", "methods_and_checks": ["Plane-wave PAW DFT. rev-vdW-DF2 made the structures and vibrations, from starts that learned potentials proposed, and r²SCAN+rVV10, optB88-vdW and RPBE are single points on those structures. optB88-vdW is close kin to rev-vdW-DF2, so their agreement shows little, and RPBE has no dispersion, so it binds large fragments too weakly. A star marks what is adsorbed. Each fragment is alone in its cell on a clean face, where a film that grows is crowded and rough. Energies are electronic, with no zero-point energy unless they say so. Against 15 barriers of small molecules on Ru, Rh, Ir and NiAl, derived from measurements (three are those of functionals that match molecular beams, one of them RPBE), the mean absolute error was 0.41 eV (46% of the mean size) in rev-vdW-DF2, 0.50 (55%) in r²SCAN+rVV10, 0.35 (39%) in optB88-vdW and 0.16 (18%) in RPBE. On average rev-vdW-DF2 put the 7 from the gas 0.56 eV (77%) too low, the 5 splittings on the surface 0.29 eV (31%) too low and the 3 recombinations 0.28 eV (22%) too high. In rev-vdW-DF2, 29 differences between them of over 0.2 eV (0.87 on average) were 58% off, and 86% had the right sign. So rev-vdW-DF2 missed our pass mark (0.2 eV and 25%, with differences under 50% off and 85% right in sign). RPBE met it. Trends between faces are barely tested. No measured case had a halogen, a precursor or a large ligand, or was on Mo or a silicide. In all 26 whole reactions that were checked against tabulated enthalpies (of metal halides, carbonyls and RuO₄), all four methods put the way from the gaseous precursor to the film too far uphill, by a mean 1.6 to 1.9 eV a molecule (47% to 57% of the mean size). Their spread doesn't show this error, and how it's shared among the steps is unknown."], "members": [{"member": "HfN(100)", "note": "The reactants are still whole on both sides of this saddle, so it only changes how they're bound.", "rev-vdW-DF2": 0.81, "r²SCAN+rVV10": 0.84, "optB88-vdW": 0.73, "RPBE": 0.81}, {"member": "HfSi(210)", "rev-vdW-DF2": 0.75, "r²SCAN+rVV10": 0.83, "optB88-vdW": 0.71, "RPBE": 0.82}], "agreement": {"margin": 0.05, "all methods but RPBE": {"on_each_member's_sign": {"agree": 2, "disagree": 0}, "on_each_pair's_order": {"agree": 0, "disagree": 0, "too_close_to_tell": 1}}, "all methods": {"on_each_member's_sign": {"agree": 2, "disagree": 0}, "on_each_pair's_order": {"agree": 0, "disagree": 0, "too_close_to_tell": 1}}, "r²SCAN+rVV10 against rev-vdW-DF2": {"on_each_member's_sign": {"agree": 2, "disagree": 0}, "on_each_pair's_order": {"agree": 0, "disagree": 0, "too_close_to_tell": 1}, "mean_difference": 0.055, "mean_absolute_difference_as_percent_of_the_mean_size": 7.1, "mean_absolute_difference_in_changes_between_members_as_percent_of_their_mean_size": 83.3}, "optB88-vdW against rev-vdW-DF2": {"on_each_member's_sign": {"agree": 2, "disagree": 0}, "on_each_pair's_order": {"agree": 0, "disagree": 0, "too_close_to_tell": 1}, "mean_difference": -0.06, "mean_absolute_difference_as_percent_of_the_mean_size": 7.7, "mean_absolute_difference_in_changes_between_members_as_percent_of_their_mean_size": 66.7}, "RPBE against rev-vdW-DF2": {"on_each_member's_sign": {"agree": 2, "disagree": 0}, "on_each_pair's_order": {"agree": 0, "disagree": 0, "too_close_to_tell": 1}, "mean_difference": 0.035, "mean_absolute_difference_as_percent_of_the_mean_size": 4.5, "mean_absolute_difference_in_changes_between_members_as_percent_of_their_mean_size": 116.7}}}]}